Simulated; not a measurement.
{"material": "amorphous SiO₂/largely crystalline HfO₂ with an oxide layer of 75% Mo and 25% Dy", "family": "dipole layers between amorphous silica and largely crystalline hafnia", "design": {"dopant": "Mo", "codopant": "Dy", "share": 25}, "added_cations_1e14_per_cm2": {"Dy": 1.81, "Mo": 5.44}, "method": "Learned potentials made this structure. NEP89 quenched the two films, and PET-MAD relaxed them, and then, with every mass set to 25 u, melted the middle of the stack at 5000 K, held it at 3200 K for 4.5 ps, cooled it to 1400 K in 9 ps and then to 100 K, and relaxed it. r²SCAN in our DFT code at 500 eV (PAW, Γ point, dipole correction) then relaxed it for up to 12 steps, towards 0.12 eV/Å. Atoms tagged 0 stayed where the potentials put them, and those tagged 2 moved as one body. The undoped stacks' and crystalline oxides' values were calculated beforehand in our DFT code, with the same PAW files. A threshold shift is the vacuum step of a blank, which is the same stack with a layer of HfO₂, less this stack's. The learned potential is poor for open 4f shells, so it melted Y in place of Dy, and only the DFT relaxation tells the two apart. There Dy is trivalent, with its 4f electrons held in the core, so their levels are left out of the gap.", "check_against_measurements": "This method missed its check: for six elements, differences between mean shifts were 0.32 V off, where 0.25 was allowed and predicting no change gives 0.44. That supports a large change's direction, and not its size. The other quantities are unchecked. Measured with Dy alone, in other stacks: about −0.25 V from a 1 nm cap, of which an unknown share reached the interface (Van Elshocht et al., Journal of Vacuum Science and Technology B 27, 209, 2009). No measured shift was compared for Mo.", "limits": "There is no silicon channel, gate metal or fixed charge, and the layer was put at the interface by hand. The potentials have no explicit long-range electrostatics. PET-MAD's energies favour large dipoles more than r²SCAN's do, so it probably exaggerates differences between layers. The slab's free faces can set its gap. The melt's height is fixed by an assumed volume for each oxide, which the added thickness mostly repeats.", "note": "This is one small glass. Its step scatters from glass to glass by 0.6 to 1.2 V, depending on the layer, so only the mean of many is a prediction. A state's shares are as our DFT code divides it among the atoms, and another division would give other shares.", "caution": "Some of these results are doubtful; see the notes after them.", "zero_of_the_shifts": "The blank only adds HfO₂ to HfO₂, which should shift nothing, yet its vacuum step lies 0.26 ± 0.05 V from that of the stack with no layer, for an unknown cause. So the zero of these shifts is unsure by about that much, and those from the blank were mostly more negative than the measured ones. This layer's mean shift is negative from the blank and positive from the stack with no layer, so the calculation doesn't show which way it moves a threshold.", "threshold_shift_of_all_cells_V": {"mean": -0.153, "standard_error": 0.077, "cells": 123, "mean_from_the_stack_with_no_layer": 0.105}, "r2SCAN": {"vacuum_step_hafnia_less_silica_eV": -1.97, "slab_gap_eV": 2.016, "highest_filled_state_shares": {"O": 0.95, "Si": 0.03, "Hf": 0.02, "Mo": 0.0, "Dy": 0.01}, "lowest_empty_state_shares": {"O": 0.36, "Si": 0.0, "Hf": 0.04, "Mo": 0.59, "Dy": 0.0}, "threshold_shift_V": 0.944, "largest_force_left_eV_per_angstrom": 0.076, "dopants": {"Dy": {"effective_coordination_number": 4.5, "oxygen_bond_angstrom": 2.179, "share_of_its_oxygens_on_Si": 0.4, "share_of_its_oxygens_on_Hf": 0.2}, "Mo": {"effective_coordination_number": 4.01, "oxygen_bond_angstrom": 1.786, "share_of_its_oxygens_on_Si": 0.12, "share_of_its_oxygens_on_Hf": 0.56}}, "Si_O_Si_bridges": 44, "oxygens_on_one_Si": 8, "O_O_bonds": 0}, "structure_from_the_learned_potentials": {"cell_angstrom": [10.5, 10.5, 30.0], "elements": "O Si O Si O O O O O O Si O Si O O O O Si O Si O O O Si O O Si O O O O Si Si Si O O Si O Si O O O O O O O Si Si Si O Si O Si Si O Si O O O O Si O Si Si O O O O O O Si O O Hf O O O O O O O Hf O O Hf O O Hf Hf Hf Hf O O O O O Hf O O O O O Hf O Hf Hf Hf O Hf O Hf Hf O O O Hf O Hf Hf O O O O Hf O O O O O O Hf O O Hf O O Hf O O Hf Hf O O O O O O O O Mo Mo O Mo Mo Mo O O O O O O Dy O O O Mo O O O Dy O O O", "tags": "10001100010110110101101110011001111100011100111000100111100001000000010011211212221112221112221121211221212112211211211221221222211222112112221111111111111111111111111111111", "positions_angstrom": [[1.07, 3.064, 10.085], [8.499, 0.38, 6.243], [6.005, 5.307, 7.835], [9.253, 5.872, 6.778], [7.066, 1.893, 11.878], [6.85, 3.736, 9.861], [2.183, 1.842, 8.023], [8.112, 10.235, 7.686], [0.698, 2.908, 6.103], [6.222, 8.965, 9.028], [9.8, 2.844, 6.95], [9.098, 3.132, 10.845], [0.976, 1.775, 9.105], [5.594, 0.103, 7.216], [0.409, 4.296, 12.452], [9.017, 0.254, 11.112], [1.512, 9.627, 7.692], [6.451, 8.395, 10.514], [10.091, 1.973, 8.286], [9.203, 7.254, 9.649], [4.348, 4.158, 9.541], [7.318, 10.379, 5.231], [6.833, 0.921, 9.6], [3.886, 4.747, 10.975], [6.691, 9.658, 11.536], [7.854, 5.862, 5.945], [1.434, 7.113, 5.928], [0.563, 9.392, 12.15], [2.851, 8.41, 9.64], [1.994, 0.681, 5.663], [9.397, 4.352, 7.316], [1.605, 8.42, 12.974], [10.378, 9.924, 10.77], [0.091, 3.183, 11.376], [1.164, 6.907, 12.979], [5.111, 7.643, 10.929], [5.011, 2.874, 6.028], [5.503, 6.865, 5.727], [4.252, 7.87, 5.735], [9.963, 8.704, 9.786], [3.064, 8.486, 12.243], [0.892, 0.429, 9.99], [9.069, 6.907, 8.041], [4.816, 9.271, 5.019], [9.905, 6.163, 10.544], [3.033, 6.102, 10.813], [7.565, 3.312, 11.247], [2.5, 8.381, 8.084], [2.096, 2.129, 6.419], [8.59, 2.023, 6.22], [3.5, 7.656, 10.923], [5.71, 4.23, 5.446], [5.738, 3.947, 8.711], [6.009, 4.728, 13.198], [5.145, 5.126, 11.906], [7.428, 0.528, 11.081], [7.483, 4.408, 12.478], [1.685, 7.072, 7.548], [0.053, 6.23, 5.81], [9.991, 10.393, 5.936], [1.025, 9.971, 6.162], [3.116, 3.56, 11.787], [6.66, 10.376, 8.398], [6.28, 5.552, 6.234], [3.852, 8.416, 7.202], [5.303, 1.534, 5.146], [3.381, 3.003, 5.994], [5.571, 2.79, 7.572], [1.128, 8.597, 5.333], [0.611, 1.871, 12.326], [5.718, 0.02, 5.593], [2.946, 6.941, 5.242], [1.212, 0.073, 21.318], [2.915, 7.657, 16.085], [6.41, 9.217, 23.161], [5.908, 4.653, 16.744], [3.085, 5.384, 19.347], [6.408, 3.97, 23.162], [2.862, 7.753, 18.152], [8.161, 3.644, 24.973], [8.16, 8.896, 24.974], [4.658, 5.085, 23.456], [8.138, 0.103, 21.331], [1.466, 7.818, 20.508], [9.921, 0.696, 20.657], [9.909, 9.218, 23.157], [1.167, 1.202, 24.921], [8.159, 10.333, 23.447], [2.901, 0.949, 20.716], [4.832, 8.644, 18.548], [9.997, 7.27, 21.085], [9.912, 1.244, 22.966], [4.661, 1.202, 24.92], [2.906, 3.972, 23.163], [4.659, 0.26, 21.383], [3.838, 9.666, 16.763], [4.66, 10.332, 23.448], [1.136, 9.873, 17.341], [1.157, 3.642, 24.981], [7.583, 2.696, 20.425], [2.02, 1.553, 18.873], [6.409, 6.495, 22.971], [2.909, 7.748, 24.552], [9.977, 9.098, 19.907], [2.908, 2.495, 24.548], [9.904, 4.409, 20.063], [9.91, 2.498, 24.549], [8.606, 3.986, 18.459], [8.055, 8.772, 19.045], [1.155, 8.895, 24.975], [1.159, 5.083, 23.455], [0.751, 7.983, 18.474], [7.476, 2.194, 16.919], [2.912, 1.248, 22.96], [3.608, 10.279, 19.122], [3.053, 6.623, 20.893], [4.655, 3.642, 24.976], [6.429, 6.425, 20.728], [10.227, 8.663, 15.555], [9.912, 3.967, 23.162], [8.152, 1.205, 24.918], [0.886, 5.346, 21.283], [1.165, 6.455, 24.924], [1.158, 10.334, 23.447], [8.356, 5.332, 21.199], [2.914, 6.498, 22.968], [2.908, 9.223, 23.166], [9.909, 6.494, 22.971], [8.161, 6.454, 24.926], [0.919, 4.053, 18.584], [6.398, 0.937, 20.688], [6.407, 1.245, 22.962], [4.66, 8.892, 24.974], [6.41, 7.746, 24.553], [0.955, 7.277, 16.528], [5.758, 1.948, 18.972], [9.91, 7.75, 24.55], [4.726, 5.456, 21.436], [6.143, 4.767, 19.416], [6.407, 2.497, 24.546], [8.161, 5.084, 23.453], [4.659, 6.452, 24.93], [8.017, 7.846, 20.905], [2.005, 3.558, 14.535], [3.081, 1.314, 13.458], [7.784, 6.583, 16.428], [4.602, 7.779, 20.396], [7.732, 7.424, 10.428], [9.301, 7.698, 14.269], [2.585, 3.698, 19.066], [6.199, 6.239, 16.028], [9.387, 8.548, 17.463], [2.615, 0.373, 17.464], [6.968, 3.345, 18.841], [2.141, 2.647, 13.05], [1.708, 8.858, 14.59], [5.151, 7.625, 16.661], [10.04, 6.474, 19.245], [8.872, 0.55, 18.698], [3.699, 3.358, 17.79], [2.759, 1.578, 16.249], [3.91, 3.783, 15.639], [6.586, 7.366, 18.85], [9.385, 0.208, 15.666], [7.034, 9.864, 16.984], [8.241, 0.606, 16.981], [6.299, 6.044, 14.169], [10.344, 2.553, 20.485], [3.127, 2.949, 20.649], [9.779, 6.124, 12.674], [5.323, 3.598, 14.062], [3.562, 5.924, 15.553], [6.356, 9.854, 19.441]]}, "structure_after_r2SCAN": {"cell_angstrom": [10.5, 10.5, 30.0], "elements": "O Si O Si O O O O O O Si O Si O O O O Si O Si O O O Si O O Si O O O O Si Si Si O O Si O Si O O O O O O O Si Si Si O Si O Si Si O Si O O O O Si O Si Si O O O O O O Si O O Hf O O O O O O O Hf O O Hf O O Hf Hf Hf Hf O O O O O Hf O O O O O Hf O Hf Hf Hf O Hf O Hf Hf O O O Hf O Hf Hf O O O O Hf O O O O O O Hf O O Hf O O Hf O O Hf Hf O O O O O O O O Mo Mo O Mo Mo Mo O O O O O O Dy O O O Mo O O O Dy O O O", "tags": "10001100010110110101101110011001111100011100111000100111100001000000010011211212221112221112221121211221212112211211211221221222211222112112221111111111111111111111111111111", "positions_angstrom": [[1.09, 3.044, 10.1], [8.499, 0.38, 6.243], [6.005, 5.307, 7.835], [9.253, 5.872, 6.778], [7.091, 1.86, 11.885], [6.867, 3.707, 9.847], [2.183, 1.842, 8.023], [8.112, 10.235, 7.686], [0.698, 2.908, 6.103], [6.235, 8.958, 9.019], [9.8, 2.844, 6.95], [9.126, 3.058, 10.837], [0.975, 1.771, 9.1], [5.594, 0.103, 7.216], [0.402, 4.276, 12.465], [9.016, 0.178, 11.126], [1.512, 9.627, 7.692], [6.465, 8.375, 10.496], [10.091, 1.973, 8.286], [9.226, 7.231, 9.644], [4.366, 4.146, 9.564], [7.318, 10.379, 5.231], [6.841, 0.904, 9.613], [3.908, 4.726, 11.001], [6.674, 9.628, 11.537], [7.854, 5.862, 5.945], [1.434, 7.113, 5.928], [0.622, 9.398, 12.144], [2.859, 8.387, 9.64], [1.994, 0.681, 5.663], [9.397, 4.352, 7.316], [1.654, 8.396, 12.939], [10.401, 9.898, 10.767], [0.112, 3.158, 11.39], [1.177, 6.895, 12.914], [5.139, 7.583, 10.886], [5.011, 2.874, 6.028], [5.503, 6.865, 5.727], [4.252, 7.87, 5.735], [10.026, 8.655, 9.8], [3.119, 8.445, 12.229], [0.885, 0.424, 9.984], [9.069, 6.907, 8.041], [4.816, 9.271, 5.019], [9.898, 6.106, 10.525], [3.046, 6.07, 10.823], [7.595, 3.266, 11.219], [2.5, 8.381, 8.084], [2.096, 2.129, 6.419], [8.59, 2.023, 6.22], [3.53, 7.619, 10.9], [5.71, 4.23, 5.446], [5.738, 3.947, 8.711], [6.078, 4.694, 13.19], [5.156, 5.111, 11.945], [7.434, 0.489, 11.086], [7.524, 4.373, 12.438], [1.685, 7.072, 7.548], [0.053, 6.23, 5.81], [9.991, 10.393, 5.936], [1.025, 9.971, 6.162], [3.144, 3.534, 11.811], [6.66, 10.376, 8.398], [6.28, 5.552, 6.234], [3.852, 8.416, 7.202], [5.303, 1.534, 5.146], [3.381, 3.003, 5.994], [5.571, 2.79, 7.572], [1.128, 8.597, 5.333], [0.624, 1.845, 12.342], [5.718, 0.02, 5.593], [2.946, 6.941, 5.242], [1.393, 0.081, 21.293], [3.047, 7.648, 16.058], [6.587, 9.235, 23.13], [6.005, 4.609, 16.732], [3.237, 5.387, 19.319], [6.585, 3.988, 23.132], [3.022, 7.752, 18.132], [8.338, 3.662, 24.943], [8.337, 8.913, 24.944], [4.835, 5.102, 23.425], [8.311, 0.126, 21.293], [1.627, 7.8, 20.499], [10.098, 0.691, 20.614], [10.086, 9.236, 23.127], [1.344, 1.22, 24.89], [8.336, 10.351, 23.417], [3.072, 0.959, 20.684], [5.007, 8.668, 18.487], [10.155, 7.256, 21.053], [10.089, 1.262, 22.936], [4.838, 1.22, 24.89], [3.083, 3.989, 23.132], [4.834, 0.291, 21.354], [3.983, 9.641, 16.729], [4.837, 10.35, 23.418], [1.288, 9.862, 17.311], [1.334, 3.66, 24.95], [7.753, 2.719, 20.368], [2.156, 1.54, 18.843], [6.586, 6.512, 22.941], [3.086, 7.766, 24.522], [10.154, 9.09, 19.881], [3.085, 2.513, 24.517], [10.056, 4.392, 20.029], [10.086, 2.516, 24.518], [8.782, 3.971, 18.409], [8.217, 8.804, 19.024], [1.332, 8.913, 24.944], [1.336, 5.1, 23.425], [0.918, 7.965, 18.457], [7.653, 2.185, 16.87], [3.088, 1.266, 22.93], [3.786, 10.301, 19.074], [3.242, 6.632, 20.854], [4.832, 3.66, 24.946], [6.596, 6.45, 20.675], [10.335, 8.629, 15.537], [10.089, 3.985, 23.131], [8.329, 1.223, 24.888], [1.043, 5.322, 21.256], [1.342, 6.472, 24.894], [1.335, 10.352, 23.417], [8.54, 5.352, 21.175], [3.091, 6.516, 22.938], [3.084, 9.24, 23.135], [10.086, 6.512, 22.94], [8.338, 6.472, 24.896], [1.075, 4.049, 18.545], [6.57, 0.962, 20.645], [6.584, 1.262, 22.932], [4.837, 8.91, 24.944], [6.587, 7.764, 24.522], [1.101, 7.262, 16.524], [5.924, 1.966, 18.935], [10.086, 7.768, 24.52], [4.901, 5.468, 21.403], [6.337, 4.804, 19.373], [6.584, 2.515, 24.515], [8.338, 5.102, 23.423], [4.836, 6.469, 24.9], [8.182, 7.857, 20.868], [2.061, 3.46, 14.541], [3.135, 1.229, 13.404], [7.924, 6.485, 16.428], [4.781, 7.782, 20.34], [7.767, 7.434, 10.428], [9.376, 7.667, 14.284], [2.733, 3.7, 19.047], [6.335, 6.187, 16.017], [9.528, 8.526, 17.451], [2.763, 0.362, 17.445], [7.126, 3.366, 18.773], [2.182, 2.567, 13.043], [1.789, 8.815, 14.556], [5.286, 7.576, 16.639], [10.226, 6.445, 19.217], [9.046, 0.556, 18.664], [3.832, 3.354, 17.76], [2.93, 1.554, 16.222], [3.975, 3.763, 15.603], [6.762, 7.396, 18.802], [9.528, 0.164, 15.626], [7.173, 9.865, 16.993], [8.399, 0.595, 16.944], [6.418, 5.998, 14.158], [10.537, 2.546, 20.448], [3.295, 2.949, 20.619], [9.785, 6.107, 12.651], [5.424, 3.556, 14.07], [3.664, 5.905, 15.527], [6.511, 9.866, 19.435]]}, "notes_on_the_results": {"known_limit": "Where our DFT code holds a lanthanide's 4f shell in the core, it uses pslibrary's PAW files with an added f projector. That projector was set by agreement with VASP, so a repeat in VASP isn't wholly independent. "}, "run_times": ["melt and quench of 2 cells with the learned potential PET-MAD, 64 runs (173 atoms): 3,286 to 8,444 s each on 4 vCPUs (AMD EPYC, Intel Xeon).", "r²SCAN relaxation in our DFT code, 126 runs (173 atoms): 131 to 970 s each on 16 vCPUs (AMD EPYC, Intel Xeon).", "HSE06 single point in our DFT code, 4 runs (173 atoms): 811 to 1,374 s each on 16 vCPUs (AMD EPYC, Intel Xeon)."]}